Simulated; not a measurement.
{"formula": "La2IrPdCu", "space_group": "P4/nmm", "property": "Bader charges", "method": {"name": "r²SCAN, with Bader's analysis of the density", "program": "our DFT code", "known_error": "In our tests on over 100 crystals, our DFT code's and VASP's mean charges of an element differed by 0.01 e in the median, and by about 0.3 e at most, in perchlorates, where our DFT code's match a calculation with all the electrons."}, "notes": ["A Bader charge is not an oxidation state: in a salt it's usually smaller, and in an alloy it also counts how the atoms share the space.", "Our own script averages the atoms' charges, and gives any maximum of the density on a bond between two like atoms of a non-metal or metalloid to those atoms.", "Electrons between the atoms, as in an electride, count as an atom's unless the density has a maximum there.", "The values leave out spin–orbit coupling."], "structure": {"origin_choice": 2, "cell": {"a": 4.167, "c": 13.375}, "sites": [["La", "2c", 0.25, 0.25, 0.1794], ["La", "2c", 0.25, 0.25, 0.6108], ["Ir", "2c", 0.25, 0.25, 0.385], ["Pd", "2c", 0.25, 0.25, 0.881], ["Cu", "2a", 0.75, 0.25, 0]], "relaxed_in": "r²SCAN", "starting_structure": "a calculated one from the Alexandria database"}, "values": {"mean_charges_e": {"La": 1.44, "Ir": -1.65, "Pd": -1.12, "Cu": -0.12}, "mean_basin_volumes_Å3": {"La": 22.3, "Ir": 31.4, "Pd": 25.2, "Cu": 14.9}}, "ground_state": {"method": "r²SCAN", "program": "our DFT code", "energy_above_hull_meV_per_atom": 88, "magnetic_order": "none"}, "run_times": {"this_property": ["Our DFT code, r²SCAN single point with Bader charges (10 atoms, 392 k-points): 56 s on 4 vCPUs (Intel Xeon)."]}}